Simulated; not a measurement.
{"formula": "ZnCo2O4", "space_group": "Fd-3m", "property": "the optical frequencies, with the atoms that move in each", "method": {"name": "lattice dynamics at Γ, starting from the crystal as relaxed in vdW-DF2", "program": "VASP 6.6.1", "run_in": "vdW-DF2", "as_run": ["VASP calculated the vibrations at Γ from displacements in vdW-DF2, for the relaxed crystal."], "in_general": "The harmonic frequencies at the zone centre of the primitive cell are calculated in the ground state's own method and magnetic order, for a metal or an insulator. They leave out the longitudinal shift, anharmonicity and the rest of the zone, so they can't show that a crystal is stable. Against 15 or more crystals' measurements, r²SCAN's and HSE06's highest frequency was typically 2 or 3% off, more if soft. Our DFT code gives the force constants, or VASP the forces on displaced atoms, from which our own scripts take them. The scripts impose the crystal's symmetry and the acoustic sum rule, and find the modes."}, "notes": ["VASP calculated the vibrations at Γ from displacements in vdW-DF2, for the relaxed crystal."], "values": {"lowest_optical_vibration_at_Γ_in_cm⁻¹": 168, "highest_vibration_at_Γ_without_the_longitudinal_shift_in_cm⁻¹": 642}, "structure": {"origin_choice": 2, "cell": {"a": 8.325}, "sites": [["Zn", "8a", 0.125, 0.125, 0.125], ["Co", "16d", 0.5, 0.5, 0.5], ["O", "32e", 0.2644, 0.2644, 0.2644]], "relaxed_in": "vdW-DF2", "starting_structure": "a calculated one from the Materials Project"}, "notes_on_the_results": {"notes": ["Optical vibrations at Γ in cm⁻¹, each with the element that has the largest share of its kinetic energy: 168 (×3, 95% Zn), 184 (×3, 66% Zn), 227 (×3, 79% Co), 336 (×2, 100% Co), 359 (×3, 85% Co), 406 (×3, 100% O), 434 (×2, 100% O), 440 (100% Co), 468 (×3, 96% O), 468 (×3, 79% O), 484 (×2, 100% O), 521 (×3, 70% O), 559 (×3, 99% O), 588 (×3, 87% O), 630 (100% O), 642 (100% O). In a polar crystal these are the transverse frequencies.", "Each element's frequency in cm⁻¹, if one of its atoms moved in every primitive cell, all in step, with the other atoms held, as a root mean square over sites and directions: Zn 192, Co 342 and O 490. The root mean square of all the frequencies at Γ, with the three acoustic ones as zero, is 420 cm⁻¹."]}, "run_times": {"this_calculation": ["VASP, vdW-DF2 forces in one displaced cell for Γ phonons, 4 runs (14 atoms, 6×6×6 k-mesh): 3.2 to 5.5 min each on 16 vCPUs, summing to 17 min."]}}